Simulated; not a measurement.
{"formula": "Y3UO7", "space_group": "Cmcm", "property": "relaxed structure and formation energy", "method": {"name": "r²SCAN+U (U = 1 eV on uranium)", "program": "dft", "known_error": "On oxides and halides of Ce and uranium in our tests, it missed measured formation enthalpies by 0.04 eV per atom on average."}, "notes": ["A learned potential took the relaxation's first steps, and DFT finished it. No distortion of lower symmetry was looked for, except any that an order of spins or orbitals brings, so the crystal may be unstable against one.", "The values with spin–orbit coupling rest on a further run, with no atom moved and the spins started along c. All the others leave it out.", "The hull is built from a list of measured and predicted phases of these elements, in the same method. Most of those were relaxed by a learned potential and then loosely by DFT, which in a few left the potential's cell as it was.", "The energies of the metals with a U, and of O₂, F₂ and Cl₂, each have a shift that is fitted to measured formation enthalpies.", "A label such as Y1 counts that element's sites, in the structure's order.", "Our list of phases has no other structure of this formula, so none was compared.", "The moments on uranium are the spins alone, without the orbital moment, which opposes the spin and is usually as large or larger. The real moments on uranium, and their order, may be quite different, or they may vanish.", "Uranium has no stable isotope, so this crystal is radioactive.", "The formation energy isn't corrected for spin–orbit coupling.", "In our tests on UO₂, CeO₂ and CeF₃, the gap in r²SCAN+U was about 1 to 3 eV too narrow (against the measured gaps in Chen and Kaltsoyannis, J. Phys. Chem. C 126, 11426, 2022; Lukens et al., Chemical Science, 2023; and Itoh et al., Journal of Luminescence, 2009).", "With spin–orbit coupling a gap in r²SCAN+U is usually too narrow, so it needn't be nearer the real one than the gap without.", "r²SCAN+U can choose the wrong magnetic order, or give one to a crystal that really has none."], "caution": "Some of these results are doubtful; see the notes after them.", "values": {"formation_energy_eV_per_atom": -3.836, "energy_above_hull_meV_per_atom": 37, "band_gap_eV": 2.37, "gap_is_direct": true, "least_direct_gap_eV": 2.37, "density_g_per_cm3": 6.59, "volume_Å3_per_atom": 14.12, "magnetic_order": "ferromagnetic", "kind_of_order_is_decided_in_this_method": false, "net_moment_μB_per_formula_unit": 1.0, "band_gap_with_spin_orbit_eV": 2.16, "dimensions_of_bonding": 3, "is_polar": false, "nearest_neighbours_Å": {"U–O": 2.1, "Y–O": 2.23}, "neighbours": {"Y1": "8 O (4 at 2.40 and 4 at 2.57 Å) [YO₈ cube]", "Y2": "7 O at 2.23 to 2.47 Å", "U": "6 O (4 at 2.10 and 2 at 2.18 Å) [UO₆ octahedron, angles 78 to 102°]", "O1": "4 Y (2 at 2.23 and 2 at 2.40 Å)", "O2": "2 U at 2.18 Å and 2 Y at 2.32 Å", "O3": "4 Y (2 at 2.31 and 2 at 2.40 Å)", "O4": "1 U at 2.10 Å and 3 Y (1 at 2.28, 1 at 2.47 and 1 at 2.57 Å)"}, "shortest_distances_of_other_pairs_Å": {"Y–Y": 3.5, "Y–U": 3.64, "U–U": 3.83}, "lowest_mixture_of_other_formulas": [{"formula": "Y6UO12", "space_group": "R-3", "share_of_atoms": 0.432, "formation_energy_eV_per_atom": -3.883, "structure_is_from": "the Materials Project"}, {"formula": "Y5U2O12", "space_group": "P1", "share_of_atoms": 0.432, "formation_energy_eV_per_atom": -3.889, "structure_is_from": "the Materials Project"}, {"formula": "YUO4", "space_group": "R-3m", "share_of_atoms": 0.136, "formation_energy_eV_per_atom": -3.791, "structure_is_by_analogy": true}], "energy_above_that_mixture_meV_per_atom": 37}, "structure": {"cell": {"a": 7.549, "b": 10.734, "c": 7.668}, "sites": [["Y", "4a", 0, 0, 0], ["Y", "8g", 0.232, 0.2627, 0.25], ["U", "4b", 0, 0.5, 0], ["O", "4c", 0, 0.1338, 0.25], ["O", "4c", 0, 0.4041, 0.25], ["O", "4c", 0, 0.8661, 0.25], ["O", "16h", 0.212, 0.3745, 0.5304]], "relaxed_in": "r²SCAN+U (U = 1 eV on uranium)", "before_relaxation": {"source": "a calculated one from the Alexandria database", "space_group": "Cmcm", "cell": {"a": 7.598, "b": 10.806, "c": 7.725}, "sites": [["Y", "4a", 0, 0, 0], ["Y", "8g", 0.2321, 0.2631, 0.25], ["U", "4b", 0, 0.5, 0], ["O", "4c", 0, 0.1337, 0.25], ["O", "4c", 0, 0.4056, 0.25], ["O", "4c", 0, 0.8665, 0.25], ["O", "16h", 0.211, 0.3748, 0.5302]]}}, "notes_on_the_results": {"notes": ["Through its 8 O, Y1 shares edges with 10 Y and 2 U. Through its 7 O, Y2 shares edges with 7 Y and 2 U, and corners with 1 Y and 2 U. Through its 6 O, U shares edges with 6 Y, and corners with 4 Y and 2 U (U–O–U 124°).", "The formation energy is relative to hcp Y (ferromagnetic in r²SCAN, unlike the real metal; the moments lower that metal by about 40 meV per Y atom), uranium's fitted energy and O₂'s fitted energy.", "The relaxed crystal is itself among the listed phases, one from Alexandria.", "The magnetic order is undecided, since the lowest states are too close to rank with confidence.", "Occupations of the f shells' natural orbitals, out of 1 for each spin, with U = 1 eV on uranium: U, majority 0.99, 0.27, 0.25, 0.18, 0.10, 0.07, 0.06 and minority 0.22, 0.19, 0.14, 0.09, 0.07, 0.06, 0.01. These 5f orbitals are found without spin–orbit coupling, which would mix them, so the real states are combinations of them.", "The electrons with a U may settle in several states, and this is the lowest that a search found in this cell.", "The band gap is direct, at Γ. Both edges of the gap belong to the majority spin. The valence bands are as high at the zone-boundary point k = (0, 1, 0), to within 0.01 eV. Here k is in the reciprocal axes of the conventional cell."]}, "run_times": {"relaxation_and_ground_state": ["The learned potential PET-OMat, first guess at the structure, which DFT may not use (22 atoms): 12 s on 4 vCPUs (AMD EPYC).", "r²SCAN+U single point, 10 runs (22 atoms): from 11 s (3×3×3 k-mesh, light settings) to 70 s (36 k-points, spin-polarised) on 4 vCPUs (Intel Xeon), summing to 5.7 min.", "r²SCAN+U single point, 10 runs (spin-polarised): from 20 s (44 atoms, 16 k-points, light settings) to 3.3 min (44 atoms, 64 k-points) on 16 vCPUs, summing to 9.0 min.", "r²SCAN+U search for the lowest filling of the orbitals, 2 runs (22 atoms, 8 k-points, spin-polarised, light settings): 17 to 39 s each on 4 vCPUs (Intel Xeon).", "r²SCAN+U relaxation (22 atoms, 36 k-points, spin-polarised, 7 steps): 38 s on 16 vCPUs (AMD EPYC).", "r²SCAN+U single point with band energies, 3 runs (22 atoms, spin-polarised): from 17 s (3×3×3 k-mesh, bands at 11 k-points) to 57 s (128 k-points, bands at 53 k-points) on 16 vCPUs (Intel Xeon), summing to 1.9 min.", "r²SCAN+U+SOC single point with band energies, 2 runs (22 atoms, 3×3×3 k-mesh): 2.8 min (bands at 11 k-points) and 14 min (with a search for the band edges over many further k-points) on 16 vCPUs (Intel Xeon).", "Together these used 8.0 vCPU-hours."]}}